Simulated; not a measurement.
{"formula": "CsHoZnTe3", "space_group": "Cmcm", "property": "an insulator's band gap by Slater's half-occupation idea, a semilocal stand-in for GW", "method": {"name": "the DFT-1/2 method, starting from the crystal as relaxed in r²SCAN+rVV10", "program": "VASP 6.6.1; Quantum ESPRESSO 7.5 for the free atoms' tabulated potentials", "run_in": "PBEsol-1/2", "in_general": "Ferreira, Marques and Teles's method (2008) adds to PBEsol the change in an atom's potential on losing half an electron, cut off to give the widest gap. It is self-consistent, without spin–orbit coupling. Against Tran and Blaha's measured gaps (2017), ours average 0.3 eV too wide for 32 semiconductors (at worst 1.0), and too narrow for five wide-gap oxides (0.5), seven wide-gap halides (1.0), and copper(I) oxide and halides (0.9). Quantum ESPRESSO's atomic code gives that change in the potential, and VASP the levels. Our own scripts trim the change, add it to the PAW data, choose the shells and radii, and find the band edges.", "caveats": ["Its base functional and its rule for d shells were kept here partly because the alternatives overshot measured gaps further, and this crystal may have been among those compared.", "Our PAW files hold the 4f electrons of Ho in the core, as those of a trivalent ion, so its 4f moments and levels are left out unless a method treats that shell by name."]}, "values": {"band_gap_in_PBEsol-1/2_in_eV": 2.52, "excess_of_the_least_direct_gap_over_the_band_gap_in_PBEsol-1/2_in_eV": 0}, "structure": {"cell": {"a": 4.364, "b": 16.744, "c": 11.568}, "sites": [["Cs", "4c", 0, 0.2554, 0.25], ["Ho", "4a", 0, 0, 0], ["Zn", "4c", 0, 0.5402, 0.25], ["Te", "4c", 0, 0.9419, 0.25], ["Te", "8f", 0, 0.3775, 0.5562]], "relaxed_in": "r²SCAN+rVV10", "starting_structure": "a measured one from the Crystallography Open Database"}, "notes_on_the_results": {"notes": ["Band gap in PBEsol-1/2, by VASP, on the structure that r²SCAN+rVV10 gave: 2.52 eV, direct, at Γ.", "In plain PBEsol, the valence top's projection on the atoms' orbitals is 89% Te p. Half an electron was taken from Te 5p.", "The radius was scanned on a coarser k-mesh, where plain PBEsol gives a gap of 1.27 eV. With Te 5p's potential cut off at 1.81, 2.12 and 2.47 Å, the gap is 2.33, 2.52 and 2.36 eV, so 2.13 Å was taken, at the peak of a curve through those.", "With the correction, the projection is 88% Te p at the valence top, and 38% Ho d and 27% Zn s at the conduction bottom.", "Band gap in r²SCAN+rVV10 itself, by our DFT code in the ground state: 1.70 eV, direct, at Γ."]}, "run_times": {"this_calculation": ["VASP, PBEsol-1/2 ground state and band-edge search, with the coarser runs that choose the correction (12 atoms, 24 k-points): 3.3 min on 16 vCPUs (AMD EPYC)."]}}